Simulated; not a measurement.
{"formula": "EuGe3I8", "space_group": "P3m1", "property": "electric field gradients and quadrupole couplings", "method": {"name": "r²SCAN+rVV10", "program": "dft", "known_error": "In our tests on 74 crystals, none a known magnet or with a U, 83 quadrupole couplings lay typically 10% from the measured ones, but small ones can be far off, and in four salts with nearly degenerate d orbitals Fe's Mössbauer splittings were mostly 1.6 to 3 times too large."}, "notes": ["The gradients are for atoms at rest. Vzz is the tensor's principal value of largest size. A coupling is the size of eQVzz/h, for the isotope's tabulated quadrupole moment Q (Stone, IAEA, INDC(NDS)-0833, 2021). A site's number counts its element's sites in the structure's order.", "Spin–orbit coupling is left out, which can move the gradients at and beside Eu and I. In our tests it moved some heavy elements' by next to nothing, and Bi's in Bi₂Se₃ by over half.", "We haven't compared a gradient at Eu with measurement, so the known error doesn't cover it.", "The gradients are those of the magnetic state, whose order, uneven filling of the orbitals or slight distortion can give a site a gradient or an asymmetry that the structure's symmetry forbids. Where it makes a site's atoms differ, the largest is given. An NQR line leaves out the hyperfine field of that order, which would split it.", "The remaining notes are on the crystal's structure and ground state.", "r²SCAN can make the volume of a compound of divalent Eu 5% too small.", "r²SCAN puts europium's filled 4f states too high, so the real gap may be much wider than r²SCAN's.", "The ground state's two gaps alone don't show whether spin–orbit coupling has inverted the bands.", "With spin–orbit coupling a gap in r²SCAN+rVV10 is usually too narrow, unless the bands are inverted, so it needn't be nearer the real one than the gap without.", "r²SCAN+rVV10 can choose the wrong magnetic order, or give one to a crystal that really has none."], "caution": "The crystal's structure or ground state is in some doubt; see the notes after the results.", "structure": {"cell": {"a": 4.308, "c": 27.806}, "sites": [["Eu", "1a", 0, 0, 0], ["Ge", "1a", 0, 0, 0.2551], ["Ge", "1b", "1/3", "2/3", 0.5], ["Ge", "1b", "1/3", "2/3", 0.7443], ["I", "1a", 0, 0, 0.4385], ["I", "1a", 0, 0, 0.6828], ["I", "1b", "1/3", "2/3", 0.1936], ["I", "1b", "1/3", "2/3", 0.9287], ["I", "1c", "2/3", "1/3", 0.0713], ["I", "1c", "2/3", "1/3", 0.3166], ["I", "1c", "2/3", "1/3", 0.5616], ["I", "1c", "2/3", "1/3", 0.8058]], "relaxed_in": "r²SCAN+rVV10", "starting_structure": "a guess, made by putting other elements into another crystal's structure, and relaxing or resizing it with learned potentials"}, "values": {"sites": {"Eu": {"Vzz_1e21_V_per_m2": -4.05, "asymmetry": 0.0, "isotope": "151Eu", "quadrupole_coupling_size_MHz": 88.4, "highest_NQR_line_MHz": 26.5}, "Ge1": {"Vzz_1e21_V_per_m2": 0.43, "asymmetry": 0.0, "isotope": "73Ge", "quadrupole_coupling_size_MHz": 2.03, "highest_NQR_line_MHz": 0.338}, "Ge2": {"Vzz_1e21_V_per_m2": 0.45, "asymmetry": 0.0, "isotope": "73Ge", "quadrupole_coupling_size_MHz": 2.12, "highest_NQR_line_MHz": 0.353}, "Ge3": {"Vzz_1e21_V_per_m2": 0.42, "asymmetry": 0.0, "isotope": "73Ge", "quadrupole_coupling_size_MHz": 2.01, "highest_NQR_line_MHz": 0.334}, "I1": {"Vzz_1e21_V_per_m2": -2.46, "asymmetry": 0.0, "Vzz_axis": "along c", "isotope": "127I", "quadrupole_coupling_size_MHz": 40.9, "highest_NQR_line_MHz": 12.3}, "I2": {"Vzz_1e21_V_per_m2": -2.38, "asymmetry": 0.0, "Vzz_axis": "along c", "isotope": "127I", "quadrupole_coupling_size_MHz": 39.6, "highest_NQR_line_MHz": 11.9}, "I3": {"Vzz_1e21_V_per_m2": -2.54, "asymmetry": 0.0, "Vzz_axis": "along c", "isotope": "127I", "quadrupole_coupling_size_MHz": 42.3, "highest_NQR_line_MHz": 12.7}, "I4": {"Vzz_1e21_V_per_m2": 6.01, "asymmetry": 0.0, "Vzz_axis": "along c", "isotope": "127I", "quadrupole_coupling_size_MHz": 100, "highest_NQR_line_MHz": 30.0}, "I5": {"Vzz_1e21_V_per_m2": 6.05, "asymmetry": 0.0, "Vzz_axis": "along c", "isotope": "127I", "quadrupole_coupling_size_MHz": 101, "highest_NQR_line_MHz": 30.2}, "I6": {"Vzz_1e21_V_per_m2": -2.22, "asymmetry": 0.0, "Vzz_axis": "along c", "isotope": "127I", "quadrupole_coupling_size_MHz": 37.0, "highest_NQR_line_MHz": 11.1}, "I7": {"Vzz_1e21_V_per_m2": -2.4, "asymmetry": 0.0, "Vzz_axis": "along c", "isotope": "127I", "quadrupole_coupling_size_MHz": 40.0, "highest_NQR_line_MHz": 12.0}, "I8": {"Vzz_1e21_V_per_m2": -2.38, "asymmetry": 0.0, "Vzz_axis": "along c", "isotope": "127I", "quadrupole_coupling_size_MHz": 39.6, "highest_NQR_line_MHz": 11.9}}}, "ground_state": {"method": "r²SCAN+rVV10", "program": "dft", "energy_above_hull_meV_per_atom": 18, "magnetic_order": "ferromagnetic", "kind_of_order_is_decided_in_this_method": false}, "notes_on_the_results": {"notes": ["By Löwdin's projections, I3's p orbital along the axis of Vzz holds 1.73 electrons, and the two across it 1.70 each on average; I4's p orbital along the axis of Vzz holds 1.74 electrons, and the two across it 1.76 each on average; I5's p orbital along the axis of Vzz holds 1.74 electrons, and the two across it 1.76 each on average. These counts move charge from anions to cations, so they compare only between sites with like neighbours, and to about 0.03 electron. In our tests an imbalance of under 0.2 electron followed the gradient poorly.", "The remaining notes are on the crystal's structure and ground state.", "The magnetic order is undecided, since the lowest states are too close to rank with confidence."]}, "run_times": {"this_property": ["r²SCAN+rVV10 single point with electric field gradients (12 atoms, 162 k-points, spin-polarised): 1.9 min on 16 vCPUs (Intel Xeon).", "r²SCAN+rVV10 single point (12 atoms, 162 k-points, spin-polarised): 1.9 min on 16 vCPUs (Intel Xeon).", "Together these used 62 vCPU-minutes."]}}